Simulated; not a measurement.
{"series": "Selective deposition: a layer of SiMe₂(C₂H₄CF₃)(NMe₂) [(dimethylamino)dimethyl(3,3,3-trifluoropropyl)silane] on each surface", "what_changes": "the surface", "about": "These values are gathered from the members' own records, and the series may have further members that aren't given here. A pair of members is compared in the methods that have both. The methods disagree on it if two put it in opposite orders, each by more than any stated margin, and it's otherwise too close to tell if one is within that margin. Signs are counted likewise. A percentage is null where the mean size is within the margin. Agreement between methods doesn't show that they're right.", "quantities": [{"quantity": "the energy of adding the first molecule, in eV", "methods_and_checks": [{"for": ["amorphous Al₂O₃ with 7.2 OH per nm²", "amorphous HfO₂ with 6.7 OH per nm²", "amorphous SiO₂ with 4.1 OH per nm²", "methylated amorphous SiO₂ (a model of SiOCH), with 2.8 Si–CH₃ and 1.4 OH per nm²"], "about": "Plane-wave PAW DFT on slabs in the DFT code, with no zero-point terms. Learned potentials proposed the packings, r²SCAN+rVV10 relaxed them, and any other method is a single point on those. Each energy is that of its own equation, and the full layer is by our own criterion. A lower packing may exist. This method's transition states missed our check against measurements: r²SCAN+rVV10 put 18 of 19, mostly of small molecules on silicon and metals, lower against the gas than experiments do, and was off by 0.38 eV on average (76% of their mean size, or 3.7 decades in a rate at 250 °C), and rev-vdW-DF2 by 0.30 eV (59%). A second check judged r²SCAN+rVV10's mean errors by pass marks that we fixed beforehand. Its measurements are mostly of small molecules, and its desorptions mostly of weakly bound ones, near 200 K. The 55 free-energy barriers to desorption from metals were 22% off, mostly too high, which passes, but is no better than guessing one value for all (rev-vdW-DF2 was 30% off, mostly too low, and misses). Without Au and Ag r²SCAN+rVV10's error is 32%, which would miss. The 31 on bare oxides and graphite were 18% off, which passes (rev-vdW-DF2 was 29% off, and misses). The 20 prefactors of desorption were 1.5 decades off, mostly too high, which only just passes, but is no better than guessing one value for all. The 16 free-energy barriers to a first reaction on metals were 26% off, mostly too low, which misses (rev-vdW-DF2 was 26% off, mostly too low, and misses). The 14 free-energy barriers to a layer's decomposition on metals were 51% off, mostly too high, which misses, and is no better than guessing one value for all (rev-vdW-DF2 was 50% off, and misses). The worst was four times too high, in a perfect layer that left its fragments no free site, and 3 more layers gave no value. The 10 chances that a precursor reacts at a collision were 4.2 decades off, too high in 8, which misses, and is no better than guessing one value for all (rev-vdW-DF2 was 4.0 decades off, too high in 8, and misses). About half of those references are our estimates from the dose that saturates a face, whereas the calculation is for its best site. The 12 chances that H₂ or CH₄ reacts at a collision with a metal were 1.6 decades off, too high in 12, which passes (rev-vdW-DF2 was 1.0 decades off, too high in 10, and passes). The 43 full layers' densities were 27% off, which misses. On metals the outcome was right for 42 of 43 molecules that react on heating, and 18 of 27 that leave whole, which misses. Another 5 of its slowest cases hadn't ended. No rate was checked for a precursor of Mo, Ru or Hf, on a native oxide, or for any precursor on a layer. These are calculated steps on ideal slabs, and no forecast of whether or where a film grows, even where the methods agree. A rule that we built on such steps called 22 of 50 published cases of selective deposition rightly (44%), where always saying “no selectivity” gets 25."}, {"for": ["bare Mo(110)", "bare Ru(0001)", "bare TiN(100)", "bare W(110)"], "about": "Plane-wave PAW DFT on slabs in the DFT code, with no zero-point terms. Learned potentials proposed the packings, r²SCAN+rVV10 relaxed them, and any other method is a single point on those. Each energy is that of its own equation, and the full layer is by our own criterion. A lower packing may exist. This method's transition states missed our check against measurements: r²SCAN+rVV10 put 18 of 19, mostly of small molecules on silicon and metals, lower against the gas than experiments do, and was off by 0.38 eV on average (76% of their mean size, or 3.7 decades in a rate at 250 °C), and rev-vdW-DF2 by 0.30 eV (59%). A second check judged r²SCAN+rVV10's mean errors by pass marks that we fixed beforehand. Its measurements are mostly of small molecules, and its desorptions mostly of weakly bound ones, near 200 K. The 55 free-energy barriers to desorption from metals were 22% off, mostly too high, which passes, but is no better than guessing one value for all (rev-vdW-DF2 was 30% off, mostly too low, and misses). Without Au and Ag r²SCAN+rVV10's error is 32%, which would miss. The 31 on bare oxides and graphite were 18% off, which passes (rev-vdW-DF2 was 29% off, and misses). The 20 prefactors of desorption were 1.5 decades off, mostly too high, which only just passes, but is no better than guessing one value for all. The 16 free-energy barriers to a first reaction on metals were 26% off, mostly too low, which misses (rev-vdW-DF2 was 26% off, mostly too low, and misses). The 14 free-energy barriers to a layer's decomposition on metals were 51% off, mostly too high, which misses, and is no better than guessing one value for all (rev-vdW-DF2 was 50% off, and misses). The worst was four times too high, in a perfect layer that left its fragments no free site, and 3 more layers gave no value. The 10 chances that a precursor reacts at a collision were 4.2 decades off, too high in 8, which misses, and is no better than guessing one value for all (rev-vdW-DF2 was 4.0 decades off, too high in 8, and misses). About half of those references are our estimates from the dose that saturates a face, whereas the calculation is for its best site. The 12 chances that H₂ or CH₄ reacts at a collision with a metal were 1.6 decades off, too high in 12, which passes (rev-vdW-DF2 was 1.0 decades off, too high in 10, and passes). The 43 full layers' densities were 27% off, which misses. On metals the outcome was right for 42 of 43 molecules that react on heating, and 18 of 27 that leave whole, which misses. Another 5 of its slowest cases hadn't ended. No rate was checked for a precursor of Mo, Ru or Hf, on a native oxide, or for any precursor on a layer. The agreement is also counted without RPBE, for lack of a dispersion term. These are calculated steps on ideal slabs, and no forecast of whether or where a film grows, even where the methods agree. A rule that we built on such steps called 22 of 50 published cases of selective deposition rightly (44%), where always saying “no selectivity” gets 25."}], "members": [{"member": "amorphous HfO₂ with 6.7 OH per nm²", "note": "SiMe₂(C₂H₄CF₃)(NMe₂) + H* → SiC₅H₁₀F₃* + C₂H₇N, up to 1.7 per nm².", "r²SCAN+rVV10": -1.41, "rev-vdW-DF2": -1.15, "optB88-vdW": -1.39, "HSE06-D3(BJ)": -1.4, "ωB97M-V": -1.44}, {"member": "amorphous SiO₂ with 4.1 OH per nm²", "note": "SiMe₂(C₂H₄CF₃)(NMe₂) + H* → SiC₅H₁₀F₃* + C₂H₇N, up to 2.1 per nm².", "r²SCAN+rVV10": -1.22, "rev-vdW-DF2": -1.13, "optB88-vdW": -1.36, "HSE06-D3(BJ)": -1.28, "ωB97M-V": -1.24}, {"member": "bare Mo(110)", "note": "SiMe₂(C₂H₄CF₃)(NMe₂) → SiC₇H₁₅NF₃* + ½ H₂ (scission of one of its C–H bonds), up to 2.0 per nm².", "r²SCAN+rVV10": -1.74, "rev-vdW-DF2": -1.51, "optB88-vdW": -1.52, "RPBE": 0.52}, {"member": "bare Ru(0001)", "note": "SiMe₂(C₂H₄CF₃)(NMe₂) → SiC₇H₁₅NF₃* + ½ H₂ (scission of one of its C–H bonds), up to 1.9 per nm².", "r²SCAN+rVV10": -1.74, "rev-vdW-DF2": -1.38, "optB88-vdW": -1.37, "RPBE": 0.81}, {"member": "bare TiN(100)", "note": "SiMe₂(C₂H₄CF₃)(NMe₂) → SiC₇H₁₅NF₃* + ½ H₂ (scission of one of its C–H bonds on the face's metal atoms), up to 1.7 per nm². Its own record lists a doubt.", "r²SCAN+rVV10": -1.19, "rev-vdW-DF2": -0.78, "optB88-vdW": -1.07, "RPBE": 1.28}, {"member": "bare W(110)", "note": "SiMe₂(C₂H₄CF₃)(NMe₂) → SiC₆H₁₃NF₃* + CH₃*, up to 1.3 per nm². Its own record lists a doubt.", "r²SCAN+rVV10": -3.08, "rev-vdW-DF2": -2.64, "optB88-vdW": -2.53, "RPBE": -0.45}, {"member": "methylated amorphous SiO₂ (a model of SiOCH), with 2.8 Si–CH₃ and 1.4 OH per nm²", "note": "SiMe₂(C₂H₄CF₃)(NMe₂) + H* → SiC₅H₁₀F₃* + C₂H₇N, up to 0.7 per nm². Its own record lists a doubt.", "r²SCAN+rVV10": -1.22, "rev-vdW-DF2": -1.11, "optB88-vdW": -1.39, "HSE06-D3(BJ)": -1.27, "ωB97M-V": -1.26}]}, {"quantity": "the mean energy of adding a molecule, up to the full layer, in eV", "methods_and_checks": [{"for": ["amorphous Al₂O₃ with 7.2 OH per nm²", "amorphous HfO₂ with 6.7 OH per nm²", "amorphous SiO₂ with 4.1 OH per nm²", "methylated amorphous SiO₂ (a model of SiOCH), with 2.8 Si–CH₃ and 1.4 OH per nm²"], "about": "Plane-wave PAW DFT on slabs in the DFT code, with no zero-point terms. Learned potentials proposed the packings, r²SCAN+rVV10 relaxed them, and any other method is a single point on those. Each energy is that of its own equation, and the full layer is by our own criterion. A lower packing may exist. This method's transition states missed our check against measurements: r²SCAN+rVV10 put 18 of 19, mostly of small molecules on silicon and metals, lower against the gas than experiments do, and was off by 0.38 eV on average (76% of their mean size, or 3.7 decades in a rate at 250 °C), and rev-vdW-DF2 by 0.30 eV (59%). A second check judged r²SCAN+rVV10's mean errors by pass marks that we fixed beforehand. Its measurements are mostly of small molecules, and its desorptions mostly of weakly bound ones, near 200 K. The 55 free-energy barriers to desorption from metals were 22% off, mostly too high, which passes, but is no better than guessing one value for all (rev-vdW-DF2 was 30% off, mostly too low, and misses). Without Au and Ag r²SCAN+rVV10's error is 32%, which would miss. The 31 on bare oxides and graphite were 18% off, which passes (rev-vdW-DF2 was 29% off, and misses). The 20 prefactors of desorption were 1.5 decades off, mostly too high, which only just passes, but is no better than guessing one value for all. The 16 free-energy barriers to a first reaction on metals were 26% off, mostly too low, which misses (rev-vdW-DF2 was 26% off, mostly too low, and misses). The 14 free-energy barriers to a layer's decomposition on metals were 51% off, mostly too high, which misses, and is no better than guessing one value for all (rev-vdW-DF2 was 50% off, and misses). The worst was four times too high, in a perfect layer that left its fragments no free site, and 3 more layers gave no value. The 10 chances that a precursor reacts at a collision were 4.2 decades off, too high in 8, which misses, and is no better than guessing one value for all (rev-vdW-DF2 was 4.0 decades off, too high in 8, and misses). About half of those references are our estimates from the dose that saturates a face, whereas the calculation is for its best site. The 12 chances that H₂ or CH₄ reacts at a collision with a metal were 1.6 decades off, too high in 12, which passes (rev-vdW-DF2 was 1.0 decades off, too high in 10, and passes). The 43 full layers' densities were 27% off, which misses. On metals the outcome was right for 42 of 43 molecules that react on heating, and 18 of 27 that leave whole, which misses. Another 5 of its slowest cases hadn't ended. No rate was checked for a precursor of Mo, Ru or Hf, on a native oxide, or for any precursor on a layer. These are calculated steps on ideal slabs, and no forecast of whether or where a film grows, even where the methods agree. A rule that we built on such steps called 22 of 50 published cases of selective deposition rightly (44%), where always saying “no selectivity” gets 25."}, {"for": ["bare Mo(110)", "bare Ru(0001)", "bare TiN(100)", "bare W(110)"], "about": "Plane-wave PAW DFT on slabs in the DFT code, with no zero-point terms. Learned potentials proposed the packings, r²SCAN+rVV10 relaxed them, and any other method is a single point on those. Each energy is that of its own equation, and the full layer is by our own criterion. A lower packing may exist. This method's transition states missed our check against measurements: r²SCAN+rVV10 put 18 of 19, mostly of small molecules on silicon and metals, lower against the gas than experiments do, and was off by 0.38 eV on average (76% of their mean size, or 3.7 decades in a rate at 250 °C), and rev-vdW-DF2 by 0.30 eV (59%). A second check judged r²SCAN+rVV10's mean errors by pass marks that we fixed beforehand. Its measurements are mostly of small molecules, and its desorptions mostly of weakly bound ones, near 200 K. The 55 free-energy barriers to desorption from metals were 22% off, mostly too high, which passes, but is no better than guessing one value for all (rev-vdW-DF2 was 30% off, mostly too low, and misses). Without Au and Ag r²SCAN+rVV10's error is 32%, which would miss. The 31 on bare oxides and graphite were 18% off, which passes (rev-vdW-DF2 was 29% off, and misses). The 20 prefactors of desorption were 1.5 decades off, mostly too high, which only just passes, but is no better than guessing one value for all. The 16 free-energy barriers to a first reaction on metals were 26% off, mostly too low, which misses (rev-vdW-DF2 was 26% off, mostly too low, and misses). The 14 free-energy barriers to a layer's decomposition on metals were 51% off, mostly too high, which misses, and is no better than guessing one value for all (rev-vdW-DF2 was 50% off, and misses). The worst was four times too high, in a perfect layer that left its fragments no free site, and 3 more layers gave no value. The 10 chances that a precursor reacts at a collision were 4.2 decades off, too high in 8, which misses, and is no better than guessing one value for all (rev-vdW-DF2 was 4.0 decades off, too high in 8, and misses). About half of those references are our estimates from the dose that saturates a face, whereas the calculation is for its best site. The 12 chances that H₂ or CH₄ reacts at a collision with a metal were 1.6 decades off, too high in 12, which passes (rev-vdW-DF2 was 1.0 decades off, too high in 10, and passes). The 43 full layers' densities were 27% off, which misses. On metals the outcome was right for 42 of 43 molecules that react on heating, and 18 of 27 that leave whole, which misses. Another 5 of its slowest cases hadn't ended. No rate was checked for a precursor of Mo, Ru or Hf, on a native oxide, or for any precursor on a layer. The agreement is also counted without RPBE, for lack of a dispersion term. These are calculated steps on ideal slabs, and no forecast of whether or where a film grows, even where the methods agree. A rule that we built on such steps called 22 of 50 published cases of selective deposition rightly (44%), where always saying “no selectivity” gets 25."}], "members": [{"member": "amorphous HfO₂ with 6.7 OH per nm²", "note": "SiMe₂(C₂H₄CF₃)(NMe₂) + H* → SiC₅H₁₀F₃* + C₂H₇N, up to 1.7 per nm².", "r²SCAN+rVV10": -1.34, "rev-vdW-DF2": -1.07, "optB88-vdW": -1.37, "HSE06-D3(BJ)": -1.36, "ωB97M-V": -1.38}, {"member": "amorphous SiO₂ with 4.1 OH per nm²", "note": "SiMe₂(C₂H₄CF₃)(NMe₂) + H* → SiC₅H₁₀F₃* + C₂H₇N, up to 2.1 per nm².", "r²SCAN+rVV10": -1.15, "rev-vdW-DF2": -1.02, "optB88-vdW": -1.29, "HSE06-D3(BJ)": -1.17, "ωB97M-V": -1.19}, {"member": "bare Mo(110)", "note": "SiMe₂(C₂H₄CF₃)(NMe₂) → SiC₇H₁₅NF₃* + ½ H₂ (scission of one of its C–H bonds), up to 2.0 per nm².", "r²SCAN+rVV10": -1.48, "rev-vdW-DF2": -1.28, "optB88-vdW": -1.39, "RPBE": 0.95}, {"member": "bare Ru(0001)", "note": "SiMe₂(C₂H₄CF₃)(NMe₂) → SiC₇H₁₅NF₃* + ½ H₂ (scission of one of its C–H bonds), up to 1.9 per nm².", "r²SCAN+rVV10": -1.52, "rev-vdW-DF2": -1.2, "optB88-vdW": -1.24, "RPBE": 1.06}, {"member": "bare TiN(100)", "note": "SiMe₂(C₂H₄CF₃)(NMe₂) → SiC₇H₁₅NF₃* + ½ H₂ (scission of one of its C–H bonds on the face's metal atoms), up to 1.7 per nm². Its own record lists a doubt.", "r²SCAN+rVV10": -1.11, "rev-vdW-DF2": -0.75, "optB88-vdW": -1.1, "RPBE": 1.45}, {"member": "bare W(110)", "note": "SiMe₂(C₂H₄CF₃)(NMe₂) → SiC₆H₁₃NF₃* + CH₃*, up to 1.3 per nm². Its own record lists a doubt.", "r²SCAN+rVV10": -3.01, "rev-vdW-DF2": -2.57, "optB88-vdW": -2.49, "RPBE": -0.28}, {"member": "methylated amorphous SiO₂ (a model of SiOCH), with 2.8 Si–CH₃ and 1.4 OH per nm²", "note": "SiMe₂(C₂H₄CF₃)(NMe₂) + H* → SiC₅H₁₀F₃* + C₂H₇N, up to 0.7 per nm². Its own record lists a doubt.", "r²SCAN+rVV10": -1.22, "rev-vdW-DF2": -1.11, "optB88-vdW": -1.39, "HSE06-D3(BJ)": -1.27, "ωB97M-V": -1.26}]}]}